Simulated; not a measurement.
{"material": "Cr on ZnS(110)", "family": "semiconductors under one contact", "design": {"semiconductor": "ZnS", "face": "(110)", "contact": "Cr"}, "name": "Cr on ZnS(110)", "semiconductor": "ZnS", "semiconductor_face": "(110)", "contact": "Cr", "contact_structure": "bcc", "contact_space_group": "Im-3m", "spin": "none, so any magnetic order is left out", "terminating_element": null, "segregated_element": null, "method": "Periodic cells of alternating semiconductor and contact, each with two interfaces and its own orientation of the contact, which takes the strain. The learned potential PET-MAD chose each cell's endings and arrangement. Our DFT code then relaxed all but the semiconductor's middle in r²SCAN (PAW, 480 eV). A barrier joins r²SCAN's Fermi level to the bulk's HSE06 band edges through the electrostatic potential in that middle, with spin–orbit coupling in the valence edge. It and the interface energy are means of the cell's two interfaces. The interface energy is against the bulk semiconductor and the strained contact, whose strain energy is the learned potential's, at the chemical potentials given, which are in the middle of any range that is left free, and against the pure element for any added atoms. That with no reservoir has each cell at the potentials that favour it least, of those that the two crystals allow. A relaxation has settled once its forces are under 0.12 eV/Å and the next step promises under 0.03 eV, or once they are under 0.35 eV/Å and two steps have gained under 0.03 eV.", "check_against_measurements": {"summary": "The calculated electron barriers were compared with 84 published values, for cleanly laid metals and a few silicides on 16 semiconductors, and their difference between two semiconductors under one contact was 0.42 eV off (root mean square), or 0.38 eV without two partly finished cases. Diamond, SiC, GaN and ZnO were then set aside, as their barriers had been 0.6 to 1.2 eV off in separate checks of changing the contact, and on the other eleven it was 0.30 eV off, against 0.58 eV for predicting none, with barriers that were 0.16 eV too low on average, and nearly 0.4 eV on ZnS, ZnTe and CdTe. The difference between two contacts on one III–V crystal was worse than predicting none, and so was that between two nitrides or other such compounds on Si or Ge. On Ge, counting a later comparison, six of the seven contacts that were calculated under 0.35 eV measure 0.49 to 0.60. The ordered alloys, InAs, GaSb, AlSb, AlP, BP, BAs, BeTe, CdSe, the polar faces of CdS, compound contacts on any of these but Si and Ge, hole barriers, interface energies and the effect of changing the face are unchecked.", "properties": {"electron barrier": {"bar": "missed, with an error in a change of 0.42 eV, against a bar of 0.40 and 1.50 for predicting no change, once two partly finished cases are counted", "least_change_taken_as_resolved": "0.45 eV"}}, "failed": {"a barrier's change between two contacts on one III–V crystal": "an error in a change of 0.22 eV, against a bar of 0.40 and 0.17 for predicting no change", "a barrier's change between two nitrides or other such compounds on Si or Ge": "an error in a change of 0.36 eV, against a bar of 0.40 and 0.26 for predicting no change"}}, "notes": ["every interface is clean and at 0 K; the search lets the outer 3 to 4 Å of each crystal mix, which for a reactive metal can take up most or all of the contact, as that may be only 11 Å thick", "the search is short and can miss the lowest arrangement, and the barriers have no image lowering or band bending", "the k-mesh is shifted to leave out the zone's centre, so states at a band's very edge aren't sampled; a negative barrier means that the Fermi level lies in the band, and its size is rough", "VASP supplied the band edges' small steps from the k-mesh to the true extrema, and the spin–orbit shift"], "caution": "Some of these results are doubtful; see the notes after them.", "electron_barrier_eV": 1.3, "hole_barrier_eV": 2.05, "hse06_band_gap_eV": 3.36, "interface_energy_J_per_m2": 1.71, "interface_energy_with_no_reservoir_J_per_m2": 2.49, "values_are": "means over the cells", "cells_without_a_result": 0, "barrier_standard_error_eV": 0.08, "barrier_standard_error_is": "from these cells' scatter", "chemical_potentials_against_the_elements_eV": {"Zn": -0.98, "S": -0.98, "Cr": 0.0}, "cells": [{"contact_face": "(211)", "contact_strains_percent": [5.0, -0.3], "area_angstrom2": 82.1, "formula": "Cr87S54Zn49", "electron_barrier_eV": 1.28, "hole_barrier_eV": 2.08, "interface_energy_J_per_m2": 1.94, "k_mesh": [4, 2, 1], "largest_force_eV_per_angstrom": 0.104, "relaxation_settled": true, "thickest_mixed_layer_angstrom": 0.2, "contact_atoms": 87, "contact_atoms_over_3.6_angstrom_from_the_semiconductors": 53, "structure_from_the_learned_potential": {"lattice_angstrom": [[3.81, 5.388, 0.0], [-11.43, 5.388, 0.0], [-1.594, 2.823, 37.421]], "species": ["Cr", "Cr", "Cr", "Cr", "Cr", "Cr", "Cr", "Cr", "Cr", "Cr", "Cr", "Cr", "Cr", "Cr", "Cr", "Cr", "Cr", "S", "Cr", "Cr", "Cr", "Cr", "Cr", "Cr", "S", "S", "Zn", "Zn", "Zn", "S", "S", "S", "S", "S", "Zn", "S", "Zn", "Zn", "Zn", "Zn", "Zn", "Zn", "Zn", "S", "S", "S", "S", "S", "S", "S", "S", "Zn", "Zn", "Zn", "Zn", "S", "S", "S", "S", "Zn", "Zn", "Zn", "Zn", "S", "S", "S", "S", "Zn", "Zn", "Zn", "Zn", "S", "S", "S", "S", "Zn", "Zn", "Zn", "Zn", "S", "S", "S", "S", "Zn", "Zn", "Zn", "Zn", "S", "S", "S", "S", "Zn", "Zn", "Zn", "Zn", "S", "S", "S", "S", "Zn", "Zn", "Zn", "Zn", "S", "S", "S", "S", "Zn", "Zn", "Zn", "Zn", "Zn", "Zn", "Zn", "Zn", "S", "S", "S", "S", "S", "Zn", "S", "Zn", "S", "S", "S", "Cr", "Cr", "Cr", "Cr", "Cr", "Cr", "Cr", "Cr", "Cr", "Cr", "Cr", "Cr", "Cr", "Cr", "Cr", "Cr", "Cr", "Cr", "Cr", "Cr", "Cr", "Cr", "Cr", "Cr", "Cr", "Cr", "Cr", "Cr", "Cr", "Cr", "Cr", "Cr", "Cr", "Cr", "Cr", "Cr", "Cr", "Cr", "Cr", "Cr", "Cr", "Cr", "Cr", "Cr", "Cr", "Cr", "Cr", "Cr", "Cr", "Cr", "Cr", "Cr", "Cr", "Cr", "Cr", "Cr", "Cr", "Cr", "Cr", "Cr", "Cr", "Cr", "Cr", "Cr"], "cartesian_positions_angstrom": [[-9.836, 6.924, -15.321], [-1.743, 4.903, -15.251], [-5.088, 8.295, -15.256], [-0.793, 0.873, -15.25], [-7.452, 7.605, -15.25], [-4.145, 4.233, -15.201], [-6.533, 3.558, -15.196], [0.645, 5.579, -15.175], [-5.466, 5.95, -14.126], [-6.385, 10.039, -14.109], [-2.135, 2.619, -14.096], [0.299, 3.278, -14.073], [2.629, 3.974, -14.079], [-3.083, 6.696, -14.021], [-0.682, 7.334, -14.026], [-7.837, 5.395, -13.952], [-0.075, 1.068, -13.192], [-9.226, 7.178, -13.146], [-4.494, 8.364, -13.111], [-1.065, 5.016, -13.096], [-6.739, 7.922, -13.098], [-3.295, 4.418, -13.051], [1.442, 5.641, -13.006], [-5.754, 3.918, -12.971], [-7.635, 9.864, -12.027], [-7.615, 4.555, -11.742], [-2.202, 6.983, -11.707], [-4.926, 6.298, -11.727], [-1.772, 2.648, -11.633], [0.298, 4.303, -11.464], [-4.259, 3.87, -11.118], [-9.53, 6.873, -9.676], [-1.865, 1.498, -9.562], [-5.72, 6.73, -9.543], [-7.717, 5.525, -9.533], [-1.984, 6.588, -9.446], [0.068, 5.491, -9.434], [-11.36, 5.576, -9.483], [-3.916, 5.318, -9.216], [-9.514, 8.033, -7.7], [-1.972, 8.056, -7.61], [-5.715, 8.147, -7.658], [-1.841, 2.731, -7.577], [-7.623, 4.078, -7.692], [-7.634, 9.462, -7.713], [0.053, 4.074, -7.604], [-3.835, 3.925, -7.455], [-5.732, 6.769, -5.755], [-1.924, 6.719, -5.706], [-9.518, 6.748, -5.737], [-1.876, 1.341, -5.713], [-7.626, 5.389, -5.73], [-3.842, 5.413, -5.662], [0.025, -0.017, -5.738], [0.012, 5.404, -5.693], [-7.62, 4.041, -3.81], [-3.81, 4.041, -3.81], [-7.62, 9.429, -3.81], [0.0, 4.041, -3.81], [-5.715, 8.082, -3.81], [-5.715, 2.694, -3.81], [-9.525, 8.082, -3.81], [-1.905, 2.694, -3.81], [-5.715, 6.735, -1.905], [-1.905, 6.735, -1.905], [-9.525, 6.735, -1.905], [-1.905, 1.347, -1.905], [-7.62, 5.388, -1.905], [-3.81, 5.388, -1.905], [0.0, 0.0, -1.905], [0.0, 5.388, -1.905], [-7.62, 4.041, 0.0], [-3.81, 4.041, 0.0], [-7.62, 9.429, 0.0], [0.0, 4.041, 0.0], [-5.715, 8.082, 0.0], [-5.715, 2.694, 0.0], [-9.525, 8.082, 0.0], [-1.905, 2.694, 0.0], [-5.715, 6.735, 1.905], [-1.905, 6.735, 1.905], [-9.525, 6.735, 1.905], [-1.905, 1.347, 1.905], [-7.62, 5.388, 1.905], [-3.81, 5.388, 1.905], [0.0, 0.0, 1.905], [0.0, 5.388, 1.905], [-7.62, 4.041, 3.81], [-3.81, 4.041, 3.81], [-7.62, 9.429, 3.81], [0.0, 4.041, 3.81], [-5.715, 8.082, 3.81], [-5.715, 2.694, 3.81], [1.905, 2.694, 3.81], [-1.905, 2.694, 3.81], [-5.721, 6.743, 5.78], [-1.907, 6.744, 5.68], [-9.532, 6.71, 5.709], [-1.886, 1.367, 5.728], [-7.622, 5.369, 5.743], [-3.812, 5.399, 5.699], [-0.004, -0.024, 5.73], [0.012, 5.426, 5.666], [0.05, 4.076, 7.55], [-3.818, 4.062, 7.629], [-7.617, 9.353, 7.64], [-7.66, 4.035, 7.702], [-1.857, 2.78, 7.599], [-1.921, 8.103, 7.568], [-9.544, 8.046, 7.604], [-5.732, 7.995, 7.783], [-3.83, 5.717, 9.222], [-0.023, 5.614, 9.279], [-7.604, 10.702, 9.486], [-7.575, 5.438, 9.544], [-1.788, 1.375, 9.458], [-1.918, 6.846, 9.442], [-9.534, 6.687, 9.517], [-5.753, 6.776, 9.836], [0.241, 4.31, 11.196], [1.396, 2.34, 11.545], [-7.845, 9.592, 11.705], [-1.545, 1.991, 11.694], [-4.007, 2.218, 11.881], [-7.787, 4.388, 12.098], [-3.289, 5.801, 12.216], [1.679, 4.828, 12.99], [-6.48, 7.015, 13.036], [-0.853, 4.255, 13.147], [-4.062, 7.714, 13.149], [-11.116, 5.837, 13.138], [-5.618, 2.978, 13.176], [-3.064, 3.753, 13.183], [-8.799, 6.237, 13.185], [-7.691, 8.725, 13.994], [0.329, 6.723, 14.021], [-5.362, 9.466, 14.11], [-1.068, 2.035, 14.152], [1.338, 2.779, 14.145], [-2.007, 6.085, 14.168], [-4.473, 5.397, 14.172], [-6.748, 4.767, 14.18], [2.38, 5.177, 15.244], [-5.737, 7.186, 15.26], [0.009, 4.478, 15.257], [-4.785, 3.126, 15.284], [-10.496, 5.811, 15.277], [-8.101, 6.507, 15.288], [-3.374, 7.835, 15.327], [-2.416, 3.78, 15.326], [-1.256, 6.256, 16.422], [-3.66, 5.586, 16.445], [-2.702, 1.54, 16.42], [-6.989, 8.958, 16.403], [-6.039, 4.912, 16.465], [-9.344, 8.294, 16.392], [-8.417, 4.234, 16.423], [-0.303, 2.221, 16.434], [-1.582, 3.998, 17.597], [-3.978, 3.318, 17.614], [0.801, 4.675, 17.585], [-7.304, 6.697, 17.606], [-2.544, 8.04, 17.614], [-9.676, 6.021, 17.602], [-4.938, 7.367, 17.607], [3.176, 5.344, 17.573], [-1.918, 1.726, 18.724], [-0.488, 6.441, 18.736], [0.478, 2.4, 18.732], [-7.632, 4.42, 18.758], [-2.869, 5.77, 18.739], [-6.204, 9.142, 18.741], [-5.258, 5.096, 18.758], [-8.579, 8.467, 18.735], [1.583, 4.854, 19.853], [-0.805, 4.176, 19.864], [-11.291, 5.524, 19.868], [-4.15, 7.544, 19.893], [-3.202, 3.496, 19.867], [-6.534, 6.865, 19.895], [-5.57, 2.825, 19.887], [-8.897, 6.196, 19.893], [1.249, 2.593, 21.054], [-1.132, 1.919, 21.059], [-7.819, 8.636, 21.059], [-4.471, 5.274, 21.056], [0.303, 6.63, 21.045], [-6.842, 4.606, 21.098], [-2.073, 5.965, 21.069], [-5.424, 9.326, 21.054]]}, "structure_relaxed_in_r2scan": {"lattice_angstrom": [[3.81, 5.388, 0.0], [-11.43, 5.388, 0.0], [-1.608, 2.822, 37.366]], "species": ["Cr", "Cr", "Cr", "Cr", "Cr", "Cr", "Cr", "Cr", "Cr", "Cr", "Cr", "Cr", "Cr", "Cr", "Cr", "Cr", "Cr", "S", "Cr", "Cr", "Cr", "Cr", "Cr", "Cr", "S", "S", "Zn", "Zn", "Zn", "S", "S", "S", "S", "S", "Zn", "S", "Zn", "Zn", "Zn", "Zn", "Zn", "Zn", "Zn", "S", "S", "S", "S", "S", "S", "S", "S", "Zn", "Zn", "Zn", "Zn", "S", "S", "S", "S", "Zn", "Zn", "Zn", "Zn", "S", "S", "S", "S", "Zn", "Zn", "Zn", "Zn", "S", "S", "S", "S", "Zn", "Zn", "Zn", "Zn", "S", "S", "S", "S", "Zn", "Zn", "Zn", "Zn", "S", "S", "S", "S", "Zn", "Zn", "Zn", "Zn", "S", "S", "S", "S", "Zn", "Zn", "Zn", "Zn", "S", "S", "S", "S", "Zn", "Zn", "Zn", "Zn", "Zn", "Zn", "Zn", "Zn", "S", "S", "S", "S", "S", "Zn", "S", "Zn", "S", "S", "S", "Cr", "Cr", "Cr", "Cr", "Cr", "Cr", "Cr", "Cr", "Cr", "Cr", "Cr", "Cr", "Cr", "Cr", "Cr", "Cr", "Cr", "Cr", "Cr", "Cr", "Cr", "Cr", "Cr", "Cr", "Cr", "Cr", "Cr", "Cr", "Cr", "Cr", "Cr", "Cr", "Cr", "Cr", "Cr", "Cr", "Cr", "Cr", "Cr", "Cr", "Cr", "Cr", "Cr", "Cr", "Cr", "Cr", "Cr", "Cr", "Cr", "Cr", "Cr", "Cr", "Cr", "Cr", "Cr", "Cr", "Cr", "Cr", "Cr", "Cr", "Cr", "Cr", "Cr", "Cr"], "cartesian_positions_angstrom": [[-9.83, 6.94, -15.306], [-1.707, 4.907, -15.225], [-5.062, 8.309, -15.226], [-0.777, 0.892, -15.243], [-7.444, 7.62, -15.231], [-4.113, 4.25, -15.2], [-6.529, 3.586, -15.194], [0.668, 5.614, -15.186], [-5.421, 5.972, -14.119], [-6.355, 10.036, -14.077], [-2.11, 2.635, -14.069], [0.332, 3.326, -14.026], [2.663, 4.033, -14.082], [-3.075, 6.712, -14.031], [-0.632, 7.337, -14.02], [-7.832, 5.379, -13.938], [0.0, 1.091, -13.206], [-9.167, 7.23, -13.149], [-4.429, 8.326, -13.093], [-1.018, 5.084, -13.097], [-6.782, 7.871, -13.139], [-3.286, 4.453, -13.043], [1.448, 5.722, -13.008], [-5.751, 3.912, -12.974], [-7.63, 9.879, -12.017], [-7.606, 4.584, -11.748], [-2.27, 6.975, -11.714], [-5.008, 6.317, -11.692], [-1.847, 2.721, -11.602], [0.36, 4.276, -11.499], [-4.293, 3.872, -11.123], [-9.53, 6.855, -9.653], [-1.88, 1.49, -9.579], [-5.732, 6.706, -9.481], [-7.722, 5.5, -9.504], [-1.989, 6.578, -9.446], [0.05, 5.459, -9.476], [-11.372, 5.566, -9.496], [-3.915, 5.302, -9.221], [-9.519, 8.029, -7.698], [-1.969, 8.038, -7.618], [-5.73, 8.147, -7.643], [-1.843, 2.716, -7.592], [-7.626, 4.052, -7.666], [-7.643, 9.46, -7.705], [0.045, 4.066, -7.615], [-3.835, 3.914, -7.452], [-5.732, 6.763, -5.74], [-1.924, 6.713, -5.7], [-9.52, 6.742, -5.73], [-1.88, 1.339, -5.711], [-7.626, 5.387, -5.732], [-3.843, 5.409, -5.67], [0.019, -0.019, -5.742], [0.011, 5.397, -5.708], [-7.62, 4.041, -3.81], [-3.81, 4.041, -3.81], [-7.62, 9.429, -3.81], [0.0, 4.041, -3.81], [-5.715, 8.082, -3.81], [-5.715, 2.694, -3.81], [-9.525, 8.082, -3.81], [-1.905, 2.694, -3.81], [-5.715, 6.735, -1.905], [-1.905, 6.735, -1.905], [-9.525, 6.735, -1.905], [-1.905, 1.347, -1.905], [-7.62, 5.388, -1.905], [-3.81, 5.388, -1.905], [0.0, 0.0, -1.905], [0.0, 5.388, -1.905], [-7.62, 4.041, 0.0], [-3.81, 4.041, 0.0], [-7.62, 9.429, 0.0], [0.0, 4.041, 0.0], [-5.715, 8.082, 0.0], [-5.715, 2.694, 0.0], [-9.525, 8.082, 0.0], [-1.905, 2.694, 0.0], [-5.715, 6.735, 1.905], [-1.905, 6.735, 1.905], [-9.525, 6.735, 1.905], [-1.905, 1.347, 1.905], [-7.62, 5.388, 1.905], [-3.81, 5.388, 1.905], [0.0, 0.0, 1.905], [0.0, 5.388, 1.905], [-7.62, 4.041, 3.81], [-3.81, 4.041, 3.81], [-7.62, 9.429, 3.81], [0.0, 4.041, 3.81], [-5.715, 8.082, 3.81], [-5.715, 2.694, 3.81], [1.905, 2.694, 3.81], [-1.905, 2.694, 3.81], [-5.713, 6.738, 5.754], [-1.899, 6.736, 5.672], [-9.526, 6.718, 5.709], [-1.877, 1.365, 5.723], [-7.619, 5.378, 5.723], [-3.804, 5.395, 5.696], [0.004, -0.024, 5.737], [0.023, 5.421, 5.673], [0.06, 4.087, 7.564], [-3.792, 4.04, 7.606], [-7.612, 9.36, 7.637], [-7.64, 4.02, 7.641], [-1.829, 2.764, 7.607], [-1.895, 8.093, 7.563], [-9.541, 8.052, 7.62], [-5.724, 8.007, 7.747], [-3.814, 5.709, 9.171], [0.0, 5.619, 9.32], [-7.596, 10.672, 9.533], [-7.544, 5.527, 9.367], [-1.764, 1.378, 9.469], [-1.91, 6.84, 9.438], [-9.525, 6.676, 9.512], [-5.72, 6.788, 9.758], [0.246, 4.245, 11.198], [1.547, 2.351, 11.584], [-7.83, 9.543, 11.728], [-1.476, 2.116, 11.68], [-3.977, 2.115, 11.965], [-7.735, 4.461, 12.188], [-3.332, 5.802, 12.262], [1.647, 4.9, 13.04], [-6.534, 7.025, 13.097], [-0.851, 4.288, 13.166], [-4.065, 7.71, 13.253], [-11.164, 5.848, 13.162], [-5.605, 3.022, 13.199], [-3.131, 3.746, 13.196], [-8.824, 6.261, 13.305], [-7.718, 8.748, 14.026], [0.317, 6.732, 14.104], [-5.397, 9.445, 14.157], [-1.079, 2.055, 14.162], [1.284, 2.77, 14.195], [-2.043, 6.069, 14.22], [-4.499, 5.389, 14.245], [-6.773, 4.756, 14.269], [2.369, 5.174, 15.29], [-5.769, 7.189, 15.293], [-0.023, 4.499, 15.277], [-4.796, 3.124, 15.321], [-10.525, 5.812, 15.325], [-8.122, 6.516, 15.363], [-3.391, 7.845, 15.361], [-2.422, 3.792, 15.363], [-1.265, 6.27, 16.452], [-3.671, 5.593, 16.469], [-2.702, 1.531, 16.438], [-7.0, 8.95, 16.429], [-6.043, 4.926, 16.51], [-9.364, 8.302, 16.419], [-8.435, 4.236, 16.46], [-0.32, 2.225, 16.451], [-1.589, 4.002, 17.588], [-3.98, 3.333, 17.637], [0.782, 4.679, 17.603], [-7.314, 6.704, 17.628], [-2.546, 8.042, 17.641], [-9.689, 6.016, 17.619], [-4.94, 7.371, 17.632], [3.161, 5.341, 17.594], [-1.92, 1.739, 18.716], [-0.491, 6.449, 18.74], [0.472, 2.4, 18.731], [-7.641, 4.429, 18.756], [-2.867, 5.781, 18.746], [-6.221, 9.148, 18.737], [-5.264, 5.111, 18.756], [-8.586, 8.47, 18.73], [1.568, 4.857, 19.83], [-0.814, 4.174, 19.842], [-11.304, 5.521, 19.857], [-4.157, 7.556, 19.868], [-3.198, 3.513, 19.838], [-6.536, 6.876, 19.885], [-5.581, 2.849, 19.865], [-8.906, 6.197, 19.878], [1.242, 2.606, 21.009], [-1.135, 1.927, 21.007], [-7.822, 8.643, 21.019], [-4.466, 5.286, 21.034], [0.284, 6.645, 20.991], [-6.842, 4.628, 21.071], [-2.084, 5.97, 21.039], [-5.411, 9.326, 21.024]]}}, {"contact_face": "(110)", "contact_strains_percent": [6.7, -2.9], "area_angstrom2": 82.1, "formula": "Cr98S60Zn54", "electron_barrier_eV": 1.14, "hole_barrier_eV": 2.22, "interface_energy_J_per_m2": 1.61, "k_mesh": [4, 4, 1], "largest_force_eV_per_angstrom": 0.115, "relaxation_settled": true, "thickest_mixed_layer_angstrom": 0.0, "contact_atoms": 98, "contact_atoms_over_3.6_angstrom_from_the_semiconductors": 69, "structure_from_the_learned_potential": {"lattice_angstrom": [[7.62, 5.388, 0.0], [-7.62, 5.388, 0.0], [-1.741, -1.558, 41.002]], "species": ["Cr", "Cr", "Cr", "Cr", "Cr", "Cr", "Cr", "Cr", "Cr", "Cr", "Cr", "Cr", "Cr", "Cr", "Cr", "Cr", "Cr", "Cr", "Cr", "Cr", "Cr", "Cr", "Cr", "Cr", "Cr", "Cr", "Cr", "Cr", "S", "S", "S", "S", "S", "S", "Zn", "Zn", "Zn", "Zn", "Zn", "Zn", "Zn", "S", "S", "S", "S", "S", "S", "S", "S", "Zn", "Zn", "Zn", "Zn", "Zn", "Zn", "Zn", "Zn", "S", "S", "S", "S", "S", "S", "S", "S", "Zn", "Zn", "Zn", "Zn", "S", "S", "S", "S", "Zn", "Zn", "Zn", "Zn", "S", "S", "S", "S", "Zn", "Zn", "Zn", "Zn", "S", "S", "S", "S", "Zn", "Zn", "Zn", "Zn", "S", "S", "S", "S", "Zn", "Zn", "Zn", "Zn", "S", "S", "S", "S", "Zn", "Zn", "Zn", "Zn", "S", "S", "S", "S", "Zn", "Zn", "Zn", "Zn", "S", "S", "S", "Zn", "Zn", "S", "Zn", "Zn", "Zn", "S", "Zn", "Zn", "S", "S", "S", "Zn", "Zn", "Zn", "Zn", "S", "S", "S", "S", "S", "S", "Cr", "Cr", "Cr", "Cr", "Cr", "Cr", "Cr", "Cr", "Cr", "Cr", "Cr", "Cr", "Cr", "Cr", "Cr", "Cr", "Cr", "Cr", "Cr", "Cr", "Cr", "Cr", "Cr", "Cr", "Cr", "Cr", "Cr", "Cr", "Cr", "Cr", "Cr", "Cr", "Cr", "Cr", "Cr", "Cr", "Cr", "Cr", "Cr", "Cr", "Cr", "Cr", "Cr", "Cr", "Cr", "Cr", "Cr", "Cr", "Cr", "Cr", "Cr", "Cr", "Cr", "Cr", "Cr", "Cr", "Cr", "Cr", "Cr", "Cr", "Cr", "Cr", "Cr", "Cr", "Cr", "Cr", "Cr", "Cr", "Cr", "Cr"], "cartesian_positions_angstrom": [[2.401, 4.955, -17.574], [5.165, 4.557, -17.566], [0.296, 9.568, -17.514], [-0.353, 5.374, -17.51], [0.781, 3.039, -17.499], [-0.843, 1.125, -17.494], [-5.744, 6.166, -17.461], [1.343, 7.265, -17.451], [-4.643, 3.785, -17.44], [4.063, 6.858, -17.458], [3.502, 2.669, -17.447], [-1.944, 3.405, -17.428], [-1.394, 7.657, -17.426], [-3.036, 5.764, -17.415], [-0.995, 9.814, -15.708], [0.957, 5.113, -15.705], [3.782, 4.752, -15.666], [1.672, 9.442, -15.564], [-4.458, 5.94, -15.568], [-0.604, 3.241, -15.568], [0.568, 0.962, -15.552], [5.431, 6.535, -15.54], [2.648, 6.923, -15.515], [-3.256, 3.602, -15.523], [2.142, 2.954, -15.477], [-1.748, 5.553, -15.477], [-2.642, 7.974, -15.432], [-0.016, 7.413, -15.354], [5.257, 4.628, -14.022], [2.326, 5.005, -14.004], [-2.01, 2.585, -13.86], [1.666, 8.001, -13.827], [-5.63, 6.875, -13.734], [-1.57, 6.975, -13.619], [-0.204, 4.789, -13.489], [0.195, 10.294, -13.472], [-3.639, 5.008, -13.436], [1.979, 2.665, -11.487], [1.902, 8.218, -11.412], [-1.935, 2.757, -11.416], [-1.922, 8.117, -11.387], [0.033, 3.994, -11.392], [-0.028, 9.497, -11.36], [3.815, 3.965, -11.383], [-3.802, 4.148, -11.342], [1.935, 6.75, -9.617], [5.664, 6.741, -9.584], [-5.737, 6.75, -9.545], [-1.857, 6.727, -9.531], [3.798, 5.299, -9.548], [0.042, 5.4, -9.508], [-0.027, 10.842, -9.459], [-3.807, 5.475, -9.426], [1.905, 8.077, -7.656], [-1.91, 2.698, -7.645], [1.914, 2.703, -7.618], [-1.903, 8.087, -7.611], [0.005, 4.042, -7.626], [0.0, 9.434, -7.619], [-3.814, 4.047, -7.608], [3.814, 4.048, -7.592], [1.902, 6.744, -5.74], [-1.902, 6.731, -5.719], [-1.901, 1.357, -5.736], [1.902, 1.347, -5.723], [-3.812, 5.393, -5.692], [-0.0, 0.003, -5.698], [0.004, 5.387, -5.704], [3.811, 5.4, -5.693], [-3.81, 4.041, -3.81], [0.0, 9.429, -3.81], [0.0, 4.041, -3.81], [3.81, 4.041, -3.81], [-1.905, 8.082, -3.81], [1.905, 2.694, -3.81], [1.905, 8.082, -3.81], [-1.905, 2.694, -3.81], [-1.905, 6.735, -1.905], [1.905, 1.347, -1.905], [1.905, 6.735, -1.905], [-1.905, 1.347, -1.905], [0.0, 0.0, -1.905], [3.81, 5.388, -1.905], [-3.81, 5.388, -1.905], [0.0, 5.388, -1.905], [0.0, 9.429, 0.0], [3.81, 4.041, 0.0], [-3.81, 4.041, 0.0], [0.0, 4.041, 0.0], [1.905, 2.694, 0.0], [-1.905, 2.694, 0.0], [-1.905, 8.082, 0.0], [1.905, 8.082, 0.0], [1.905, 1.347, 1.905], [-1.905, 1.347, 1.905], [-1.905, 6.735, 1.905], [1.905, 6.735, 1.905], [3.81, 5.388, 1.905], [0.0, 5.388, 1.905], [-7.62, 5.388, 1.905], [-3.81, 5.388, 1.905], [3.81, 4.041, 3.81], [0.0, 4.041, 3.81], [0.0, 9.429, 3.81], [-3.81, 4.041, 3.81], [-1.905, 2.694, 3.81], [1.905, 8.082, 3.81], [1.905, 2.694, 3.81], [-1.905, 8.082, 3.81], [-1.897, 1.336, 5.718], [1.891, 6.723, 5.725], [1.93, 1.346, 5.714], [-1.926, 6.719, 5.667], [-0.022, 5.378, 5.72], [-3.807, 5.343, 5.746], [3.805, 5.392, 5.72], [0.021, 0.002, 5.71], [0.007, 9.397, 7.614], [-0.006, 4.007, 7.646], [-3.817, 3.976, 7.689], [1.954, 2.776, 7.544], [-1.943, 8.099, 7.525], [3.818, 4.136, 7.71], [-1.9, 2.659, 7.618], [1.892, 8.042, 7.633], [0.06, 10.774, 9.438], [-5.675, 6.717, 9.367], [-0.135, 5.444, 9.452], [-3.712, 5.473, 9.469], [-1.92, 6.793, 9.344], [5.768, 6.676, 9.536], [1.813, 6.709, 9.576], [3.754, 5.368, 9.754], [1.931, 1.983, 11.515], [-1.131, 2.136, 11.548], [1.27, 7.484, 11.662], [3.423, 3.951, 11.853], [-0.307, 4.87, 11.883], [0.301, 10.524, 11.89], [-3.553, 5.277, 11.924], [-1.38, 8.0, 12.007], [3.922, 7.264, 12.12], [-1.791, 6.007, 13.305], [0.448, 1.363, 13.534], [-1.187, 10.02, 13.552], [-2.933, 8.307, 13.564], [-3.435, 3.813, 13.612], [3.676, 5.317, 13.627], [1.493, 9.704, 13.642], [2.07, 3.239, 13.666], [-0.66, 3.514, 13.666], [0.894, 5.592, 13.685], [-4.47, 6.318, 13.694], [5.355, 7.042, 13.799], [-0.109, 7.811, 13.795], [2.541, 7.468, 13.816], [-3.12, 6.111, 15.509], [0.148, 9.966, 15.528], [-2.031, 3.818, 15.532], [-0.421, 5.704, 15.548], [0.673, 3.414, 15.559], [-5.842, 6.486, 15.559], [3.38, 3.064, 15.563], [5.033, 4.934, 15.574], [-4.735, 4.191, 15.584], [2.316, 5.345, 15.596], [-1.523, 8.01, 15.596], [-0.921, 1.446, 15.61], [3.971, 7.259, 15.677], [1.224, 7.651, 15.697], [1.502, 9.777, 17.592], [-0.146, 7.838, 17.576], [-1.774, 5.909, 17.576], [-3.396, 4.005, 17.569], [6.396, 4.742, 17.585], [-2.86, 8.211, 17.57], [-4.483, 6.306, 17.554], [5.318, 7.068, 17.581], [3.675, 5.137, 17.576], [2.042, 3.215, 17.566], [0.415, 1.286, 17.559], [2.586, 7.46, 17.599], [0.941, 5.514, 17.587], [-0.68, 3.608, 17.57], [0.139, 9.952, 19.555], [-1.494, 8.024, 19.552], [-3.129, 6.099, 19.553], [-4.763, 4.187, 19.555], [5.037, 4.945, 19.549], [3.402, 3.021, 19.548], [-5.848, 6.49, 19.551], [3.947, 7.262, 19.56], [2.313, 5.332, 19.554], [0.677, 3.404, 19.548], [-0.95, 1.485, 19.55], [1.227, 7.644, 19.562], [-0.41, 5.722, 19.553], [-2.046, 3.794, 19.551], [6.4, 4.757, 21.518], [-2.85, 8.21, 21.518], [-4.488, 6.283, 21.535], [1.5, 9.759, 21.539], [3.675, 5.146, 21.532], [2.041, 3.211, 21.513], [0.405, 1.285, 21.526], [2.585, 7.454, 21.537], [0.949, 5.529, 21.533], [-0.69, 3.607, 21.518], [5.3, 7.066, 21.518], [-0.126, 7.836, 21.549], [-1.77, 5.908, 21.52], [-3.41, 3.986, 21.552]]}, "structure_relaxed_in_r2scan": {"lattice_angstrom": [[7.62, 5.388, 0.0], [-7.62, 5.388, 0.0], [-1.751, -1.548, 40.933]], "species": ["Cr", "Cr", "Cr", "Cr", "Cr", "Cr", "Cr", "Cr", "Cr", "Cr", "Cr", "Cr", "Cr", "Cr", "Cr", "Cr", "Cr", "Cr", "Cr", "Cr", "Cr", "Cr", "Cr", "Cr", "Cr", "Cr", "Cr", "Cr", "S", "S", "S", "S", "S", "S", "Zn", "Zn", "Zn", "Zn", "Zn", "Zn", "Zn", "S", "S", "S", "S", "S", "S", "S", "S", "Zn", "Zn", "Zn", "Zn", "Zn", "Zn", "Zn", "Zn", "S", "S", "S", "S", "S", "S", "S", "S", "Zn", "Zn", "Zn", "Zn", "S", "S", "S", "S", "Zn", "Zn", "Zn", "Zn", "S", "S", "S", "S", "Zn", "Zn", "Zn", "Zn", "S", "S", "S", "S", "Zn", "Zn", "Zn", "Zn", "S", "S", "S", "S", "Zn", "Zn", "Zn", "Zn", "S", "S", "S", "S", "Zn", "Zn", "Zn", "Zn", "S", "S", "S", "S", "Zn", "Zn", "Zn", "Zn", "S", "S", "S", "Zn", "Zn", "S", "Zn", "Zn", "Zn", "S", "Zn", "Zn", "S", "S", "S", "Zn", "Zn", "Zn", "Zn", "S", "S", "S", "S", "S", "S", "Cr", "Cr", "Cr", "Cr", "Cr", "Cr", "Cr", "Cr", "Cr", "Cr", "Cr", "Cr", "Cr", "Cr", "Cr", "Cr", "Cr", "Cr", "Cr", "Cr", "Cr", "Cr", "Cr", "Cr", "Cr", "Cr", "Cr", "Cr", "Cr", "Cr", "Cr", "Cr", "Cr", "Cr", "Cr", "Cr", "Cr", "Cr", "Cr", "Cr", "Cr", "Cr", "Cr", "Cr", "Cr", "Cr", "Cr", "Cr", "Cr", "Cr", "Cr", "Cr", "Cr", "Cr", "Cr", "Cr", "Cr", "Cr", "Cr", "Cr", "Cr", "Cr", "Cr", "Cr", "Cr", "Cr", "Cr", "Cr", "Cr", "Cr"], "cartesian_positions_angstrom": [[2.416, 4.948, -17.568], [5.174, 4.569, -17.55], [0.296, 9.547, -17.504], [-0.336, 5.385, -17.505], [0.794, 3.036, -17.511], [-0.823, 1.128, -17.504], [-5.728, 6.151, -17.46], [1.355, 7.245, -17.45], [-4.638, 3.796, -17.457], [4.073, 6.85, -17.492], [3.51, 2.685, -17.464], [-1.935, 3.416, -17.45], [-1.383, 7.675, -17.439], [-3.024, 5.754, -17.444], [-1.034, 9.842, -15.673], [1.009, 5.076, -15.69], [3.809, 4.745, -15.591], [1.655, 9.397, -15.599], [-4.42, 5.988, -15.584], [-0.611, 3.262, -15.607], [0.586, 0.938, -15.599], [5.425, 6.601, -15.552], [2.649, 6.968, -15.538], [-3.258, 3.569, -15.566], [2.169, 2.936, -15.485], [-1.691, 5.577, -15.552], [-2.659, 7.923, -15.494], [-0.02, 7.449, -15.365], [5.306, 4.833, -13.943], [2.328, 5.015, -13.949], [-1.988, 2.655, -13.843], [1.653, 8.002, -13.801], [-5.659, 6.859, -13.683], [-1.606, 6.957, -13.627], [-0.217, 4.804, -13.517], [0.249, 10.259, -13.507], [-3.722, 4.938, -13.477], [1.957, 2.654, -11.487], [1.888, 8.214, -11.373], [-1.932, 2.78, -11.391], [-1.907, 8.098, -11.407], [0.034, 4.009, -11.389], [-0.034, 9.498, -11.357], [3.813, 3.916, -11.353], [-3.818, 4.142, -11.338], [1.935, 6.734, -9.594], [5.661, 6.739, -9.572], [-5.749, 6.741, -9.528], [-1.858, 6.718, -9.525], [3.801, 5.29, -9.56], [0.038, 5.392, -9.511], [-0.036, 10.834, -9.463], [-3.815, 5.476, -9.438], [1.905, 8.077, -7.659], [-1.915, 2.699, -7.649], [1.91, 2.704, -7.624], [-1.907, 8.085, -7.625], [0.001, 4.039, -7.619], [-0.004, 9.429, -7.613], [-3.817, 4.048, -7.607], [3.812, 4.043, -7.586], [1.902, 6.744, -5.734], [-1.905, 6.734, -5.718], [-1.903, 1.358, -5.731], [1.902, 1.35, -5.718], [-3.813, 5.394, -5.703], [-0.001, 0.003, -5.71], [-0.0, 5.389, -5.714], [3.81, 5.399, -5.704], [-3.81, 4.041, -3.81], [0.0, 9.429, -3.81], [0.0, 4.041, -3.81], [3.81, 4.041, -3.81], [-1.905, 8.082, -3.81], [1.905, 2.694, -3.81], [1.905, 8.082, -3.81], [-1.905, 2.694, -3.81], [-1.905, 6.735, -1.905], [1.905, 1.347, -1.905], [1.905, 6.735, -1.905], [-1.905, 1.347, -1.905], [0.0, 0.0, -1.905], [3.81, 5.388, -1.905], [-3.81, 5.388, -1.905], [0.0, 5.388, -1.905], [0.0, 9.429, 0.0], [3.81, 4.041, 0.0], [-3.81, 4.041, 0.0], [0.0, 4.041, 0.0], [1.905, 2.694, 0.0], [-1.905, 2.694, 0.0], [-1.905, 8.082, 0.0], [1.905, 8.082, 0.0], [1.905, 1.347, 1.905], [-1.905, 1.347, 1.905], [-1.905, 6.735, 1.905], [1.905, 6.735, 1.905], [3.81, 5.388, 1.905], [0.0, 5.388, 1.905], [-7.62, 5.388, 1.905], [-3.81, 5.388, 1.905], [3.81, 4.041, 3.81], [0.0, 4.041, 3.81], [0.0, 9.429, 3.81], [-3.81, 4.041, 3.81], [-1.905, 2.694, 3.81], [1.905, 8.082, 3.81], [1.905, 2.694, 3.81], [-1.905, 8.082, 3.81], [-1.896, 1.336, 5.708], [1.889, 6.722, 5.715], [1.932, 1.352, 5.714], [-1.924, 6.718, 5.658], [-0.022, 5.378, 5.731], [-3.808, 5.347, 5.753], [3.805, 5.394, 5.729], [0.025, 0.01, 5.712], [0.01, 9.396, 7.598], [-0.008, 4.003, 7.636], [-3.819, 3.966, 7.669], [1.958, 2.776, 7.562], [-1.949, 8.112, 7.518], [3.817, 4.141, 7.703], [-1.899, 2.652, 7.625], [1.891, 8.034, 7.636], [0.055, 10.804, 9.395], [-5.675, 6.73, 9.382], [-0.138, 5.453, 9.442], [-3.728, 5.469, 9.448], [-1.933, 6.781, 9.309], [5.766, 6.683, 9.539], [1.804, 6.717, 9.568], [3.754, 5.382, 9.764], [1.934, 1.94, 11.582], [-1.098, 2.138, 11.578], [1.266, 7.504, 11.682], [3.402, 3.944, 11.795], [-0.313, 4.877, 11.876], [0.309, 10.543, 11.9], [-3.538, 5.309, 11.897], [-1.342, 8.01, 11.984], [3.9, 7.265, 12.096], [-1.801, 6.011, 13.312], [0.438, 1.349, 13.596], [-1.206, 10.084, 13.596], [-2.911, 8.366, 13.535], [-3.446, 3.881, 13.648], [3.669, 5.277, 13.632], [1.462, 9.717, 13.684], [2.108, 3.253, 13.716], [-0.642, 3.509, 13.67], [0.876, 5.587, 13.714], [-4.445, 6.258, 13.74], [5.321, 7.06, 13.788], [-0.136, 7.818, 13.802], [2.52, 7.452, 13.804], [-3.118, 6.126, 15.538], [0.144, 9.964, 15.551], [-2.028, 3.857, 15.526], [-0.414, 5.713, 15.563], [0.678, 3.412, 15.565], [-5.849, 6.489, 15.579], [3.389, 3.059, 15.565], [5.026, 4.938, 15.578], [-4.74, 4.174, 15.601], [2.318, 5.361, 15.625], [-1.51, 8.015, 15.607], [-0.93, 1.45, 15.608], [3.966, 7.261, 15.679], [1.234, 7.649, 15.705], [1.504, 9.78, 17.579], [-0.148, 7.844, 17.571], [-1.768, 5.914, 17.559], [-3.392, 4.011, 17.558], [6.392, 4.758, 17.566], [-2.865, 8.212, 17.567], [-4.475, 6.314, 17.545], [5.322, 7.08, 17.569], [3.672, 5.145, 17.559], [2.042, 3.218, 17.561], [0.419, 1.289, 17.554], [2.586, 7.465, 17.602], [0.945, 5.511, 17.567], [-0.678, 3.612, 17.559], [0.14, 9.952, 19.515], [-1.493, 8.034, 19.518], [-3.128, 6.105, 19.529], [-4.762, 4.2, 19.516], [5.043, 4.953, 19.513], [3.405, 3.026, 19.512], [-5.843, 6.498, 19.524], [3.952, 7.271, 19.538], [2.314, 5.333, 19.524], [0.675, 3.41, 19.513], [-0.948, 1.493, 19.523], [1.227, 7.644, 19.533], [-0.408, 5.737, 19.523], [-2.047, 3.802, 19.511], [6.392, 4.756, 21.466], [-2.852, 8.223, 21.462], [-4.489, 6.297, 21.489], [1.498, 9.769, 21.483], [3.673, 5.158, 21.486], [2.045, 3.216, 21.462], [0.409, 1.279, 21.48], [2.588, 7.464, 21.474], [0.95, 5.532, 21.488], [-0.68, 3.613, 21.457], [5.309, 7.08, 21.468], [-0.127, 7.847, 21.49], [-1.769, 5.919, 21.472], [-3.405, 3.999, 21.491]]}}, {"contact_face": "(100)", "contact_strains_percent": [1.0, -4.8], "area_angstrom2": 61.6, "formula": "Cr73S45Zn38", "electron_barrier_eV": 1.29, "hole_barrier_eV": 2.07, "interface_energy_J_per_m2": 1.7, "rough_electron_barriers_at_the_semiconductors_upper_and_lower_faces_from_the_field_in_its_middle_eV": [1.52, 1.06], "k_mesh": [6, 2, 1], "largest_force_eV_per_angstrom": 0.092, "relaxation_settled": true, "thickest_mixed_layer_angstrom": 0.2, "contact_atoms": 73, "contact_atoms_over_3.6_angstrom_from_the_semiconductors": 44, "structure_from_the_learned_potential": {"lattice_angstrom": [[0.0, 5.388, 0.0], [-11.43, 0.0, 0.0], [-2.78, 0.698, 39.053]], "species": ["Cr", "Cr", "Cr", "Cr", "Cr", "Cr", "Cr", "Cr", "Cr", "Cr", "Cr", "Cr", "Cr", "Cr", "Cr", "Cr", "Cr", "Cr", "Cr", "Cr", "Cr", "Cr", "Cr", "Cr", "S", "S", "S", "Cr", "S", "S", "S", "Zn", "Zn", "Zn", "S", "Zn", "Zn", "S", "S", "Zn", "S", "S", "S", "S", "Zn", "Zn", "Zn", "S", "S", "S", "Zn", "Zn", "Zn", "S", "S", "S", "Zn", "Zn", "Zn", "S", "S", "S", "Zn", "Zn", "Zn", "S", "S", "S", "Zn", "Zn", "Zn", "S", "S", "S", "Zn", "Zn", "Zn", "S", "S", "S", "Zn", "Zn", "Zn", "S", "S", "S", "Zn", "Zn", "Zn", "Zn", "Zn", "Zn", "S", "S", "S", "S", "Zn", "Zn", "S", "Zn", "S", "S", "Zn", "Zn", "S", "S", "S", "S", "Cr", "Cr", "Cr", "Cr", "Cr", "Cr", "Cr", "Cr", "Cr", "Cr", "Cr", "Cr", "Cr", "Cr", "Cr", "Cr", "Cr", "Cr", "Cr", "Cr", "Cr", "Cr", "Cr", "Cr", "Cr", "Cr", "Cr", "Cr", "Cr", "Cr", "Cr", "Cr", "Cr", "Cr", "Cr", "Cr", "Cr", "Cr", "Cr", "Cr", "Cr", "Cr", "Cr", "Cr", "Cr", "Cr", "Cr", "Cr"], "cartesian_positions_angstrom": [[-7.145, 2.551, -15.22], [-4.274, 2.551, -15.219], [-4.273, 5.249, -15.213], [-7.144, 5.249, -15.214], [-9.997, 5.244, -15.129], [-1.419, 5.244, -15.13], [-1.418, 2.56, -15.12], [-10.0, 2.56, -15.118], [-5.709, 1.208, -13.88], [-5.709, 3.91, -13.837], [-2.804, 3.901, -13.76], [-8.613, 3.901, -13.763], [-2.872, 1.205, -13.77], [-8.544, 1.205, -13.772], [0.006, 1.22, -13.742], [0.006, 3.895, -13.624], [-7.114, 2.562, -12.426], [-4.304, 2.56, -12.426], [-4.355, 5.275, -12.352], [-7.064, 5.278, -12.353], [-9.967, 5.404, -12.246], [-1.454, 5.403, -12.247], [-9.942, 2.359, -12.165], [-1.472, 2.358, -12.165], [-8.507, 3.914, -11.272], [-2.909, 3.912, -11.273], [0.007, 3.866, -11.242], [-5.712, 1.27, -11.153], [-5.708, 3.817, -11.086], [-1.78, 1.362, -9.815], [-9.638, 1.363, -9.814], [-7.704, 5.497, -9.504], [-3.713, 5.492, -9.505], [-11.422, 5.412, -9.351], [-5.707, 1.18, -8.952], [-9.537, 2.646, -7.718], [-1.887, 2.646, -7.719], [-7.697, 4.05, -7.653], [-3.727, 4.048, -7.652], [-5.713, 2.89, -7.431], [0.003, 3.991, -7.6], [-1.889, 1.351, -5.775], [-9.537, 1.352, -5.775], [-5.713, 1.348, -5.663], [-11.428, -0.009, -5.693], [-7.637, 0.003, -5.709], [-3.79, 0.004, -5.709], [-11.43, 4.041, -3.81], [-7.62, 4.041, -3.81], [-3.81, 4.041, -3.81], [-9.525, 2.694, -3.81], [-5.715, 2.694, -3.81], [-1.905, 2.694, -3.81], [-9.525, 1.347, -1.905], [-5.715, 1.347, -1.905], [-1.905, 1.347, -1.905], [-7.62, 0.0, -1.905], [-3.81, 0.0, -1.905], [-11.43, 0.0, -1.905], [-7.62, 4.041, 0.0], [-3.81, 4.041, 0.0], [-11.43, 4.041, 0.0], [-5.715, 2.694, 0.0], [-1.905, 2.694, 0.0], [-9.525, 2.694, 0.0], [-5.715, 1.347, 1.905], [-1.905, 1.347, 1.905], [-9.525, 1.347, 1.905], [-3.81, 0.0, 1.905], [-11.43, 0.0, 1.905], [-7.62, 0.0, 1.905], [-3.81, 4.041, 3.81], [-11.43, 4.041, 3.81], [-7.62, 4.041, 3.81], [-1.905, 2.694, 3.81], [-9.525, 2.694, 3.81], [-5.715, 2.694, 3.81], [-1.909, 1.344, 5.717], [-9.522, 1.348, 5.713], [-5.714, 1.352, 5.725], [-11.426, 0.005, 5.708], [-7.616, 0.002, 5.71], [-3.817, -0.001, 5.714], [-7.613, 4.044, 7.61], [0.003, 4.037, 7.611], [-3.821, 4.042, 7.634], [-1.909, 2.71, 7.604], [-9.511, 2.692, 7.62], [-5.726, 2.679, 7.648], [-11.418, 5.4, 9.497], [-3.818, 5.415, 9.514], [-7.623, 5.346, 9.553], [-1.904, 1.333, 9.512], [-9.522, 1.329, 9.517], [-5.715, 1.358, 9.592], [-0.029, 4.031, 11.376], [-1.934, 2.695, 11.337], [-9.495, 2.7, 11.38], [-7.666, 4.068, 11.442], [-5.777, 2.818, 11.409], [-3.765, 4.104, 11.45], [-10.331, 1.777, 13.432], [-2.754, 4.673, 13.496], [-0.108, 4.715, 13.609], [-5.91, 1.892, 13.719], [-2.524, 1.915, 13.737], [-5.467, 4.598, 14.291], [-8.495, 4.541, 14.325], [-4.21, 0.817, 15.173], [-4.166, 3.032, 15.187], [-10.004, 3.126, 15.255], [-6.976, 0.596, 15.292], [-6.953, 3.17, 15.321], [-9.92, 0.579, 15.311], [-1.503, 3.254, 15.359], [-1.512, 0.611, 15.371], [-11.342, 4.6, 16.606], [-2.754, 4.609, 16.67], [-5.593, 4.602, 16.695], [-8.486, 1.894, 16.688], [-8.49, 4.583, 16.699], [-11.373, 1.905, 16.716], [-5.601, 1.904, 16.8], [-2.765, 1.913, 16.839], [-9.921, 3.249, 18.116], [-4.198, 0.555, 18.159], [-4.196, 3.263, 18.162], [-7.059, 0.547, 18.136], [-7.058, 3.25, 18.14], [-9.92, 0.548, 18.133], [-1.336, 3.261, 18.18], [-1.336, 0.558, 18.184], [-8.488, 1.9, 19.542], [-5.627, 1.904, 19.596], [-2.766, 1.908, 19.631], [-11.342, 1.903, 19.576], [-8.486, 4.593, 19.548], [-5.623, 4.598, 19.572], [-2.772, 4.602, 19.596], [-11.346, 4.597, 19.553], [-9.917, 0.553, 20.989], [-7.056, 0.554, 20.99], [-4.198, 0.557, 21.035], [-1.344, 0.557, 21.041], [-9.916, 3.251, 20.985], [-7.056, 3.251, 20.991], [-4.198, 3.254, 21.038], [-1.344, 3.254, 21.044], [-11.351, 4.599, 22.43], [-8.487, 4.597, 22.396], [-5.622, 4.598, 22.438], [-2.772, 4.6, 22.489], [-11.345, 1.904, 22.439], [-8.488, 1.904, 22.384], [-5.631, 1.904, 22.445], [-2.772, 1.905, 22.478]]}, "structure_relaxed_in_r2scan": {"lattice_angstrom": [[0.0, 5.388, 0.0], [-11.43, 0.0, 0.0], [-2.748, 0.713, 39.129]], "species": ["Cr", "Cr", "Cr", "Cr", "Cr", "Cr", "Cr", "Cr", "Cr", "Cr", "Cr", "Cr", "Cr", "Cr", "Cr", "Cr", "Cr", "Cr", "Cr", "Cr", "Cr", "Cr", "Cr", "Cr", "S", "S", "S", "Cr", "S", "S", "S", "Zn", "Zn", "Zn", "S", "Zn", "Zn", "S", "S", "Zn", "S", "S", "S", "S", "Zn", "Zn", "Zn", "S", "S", "S", "Zn", "Zn", "Zn", "S", "S", "S", "Zn", "Zn", "Zn", "S", "S", "S", "Zn", "Zn", "Zn", "S", "S", "S", "Zn", "Zn", "Zn", "S", "S", "S", "Zn", "Zn", "Zn", "S", "S", "S", "Zn", "Zn", "Zn", "S", "S", "S", "Zn", "Zn", "Zn", "Zn", "Zn", "Zn", "S", "S", "S", "S", "Zn", "Zn", "S", "Zn", "S", "S", "Zn", "Zn", "S", "S", "S", "S", "Cr", "Cr", "Cr", "Cr", "Cr", "Cr", "Cr", "Cr", "Cr", "Cr", "Cr", "Cr", "Cr", "Cr", "Cr", "Cr", "Cr", "Cr", "Cr", "Cr", "Cr", "Cr", "Cr", "Cr", "Cr", "Cr", "Cr", "Cr", "Cr", "Cr", "Cr", "Cr", "Cr", "Cr", "Cr", "Cr", "Cr", "Cr", "Cr", "Cr", "Cr", "Cr", "Cr", "Cr", "Cr", "Cr", "Cr", "Cr"], "cartesian_positions_angstrom": [[-7.144, 2.538, -15.254], [-4.279, 2.538, -15.255], [-4.278, 5.229, -15.246], [-7.148, 5.228, -15.245], [-10.008, 5.224, -15.199], [-1.42, 5.22, -15.199], [-1.419, 2.535, -15.193], [-10.008, 2.536, -15.194], [-5.712, 1.193, -13.917], [-5.713, 3.896, -13.805], [-2.813, 3.888, -13.797], [-8.617, 3.888, -13.796], [-2.866, 1.186, -13.851], [-8.554, 1.187, -13.854], [0.004, 1.192, -13.822], [-0.001, 3.871, -13.698], [-7.143, 2.534, -12.435], [-4.285, 2.532, -12.435], [-4.333, 5.275, -12.373], [-7.095, 5.277, -12.374], [-9.975, 5.351, -12.318], [-1.456, 5.344, -12.319], [-9.918, 2.319, -12.231], [-1.508, 2.321, -12.234], [-8.521, 3.888, -11.282], [-2.906, 3.887, -11.281], [0.003, 3.828, -11.278], [-5.714, 1.28, -11.128], [-5.714, 3.801, -11.128], [-1.783, 1.338, -9.786], [-9.646, 1.338, -9.785], [-7.694, 5.478, -9.554], [-3.735, 5.477, -9.555], [-11.429, 5.373, -9.352], [-5.714, 1.17, -8.921], [-9.534, 2.619, -7.745], [-1.895, 2.619, -7.745], [-7.7, 4.048, -7.649], [-3.729, 4.048, -7.649], [-5.715, 2.9, -7.421], [0.0, 3.968, -7.58], [-1.89, 1.351, -5.764], [-9.539, 1.351, -5.764], [-5.715, 1.342, -5.651], [-11.43, -0.011, -5.703], [-7.645, 0.004, -5.718], [-3.784, 0.004, -5.718], [-11.43, 4.041, -3.81], [-7.62, 4.041, -3.81], [-3.81, 4.041, -3.81], [-9.525, 2.694, -3.81], [-5.715, 2.694, -3.81], [-1.905, 2.694, -3.81], [-9.525, 1.347, -1.905], [-5.715, 1.347, -1.905], [-1.905, 1.347, -1.905], [-7.62, 0.0, -1.905], [-3.81, 0.0, -1.905], [-11.43, 0.0, -1.905], [-7.62, 4.041, 0.0], [-3.81, 4.041, 0.0], [-11.43, 4.041, 0.0], [-5.715, 2.694, 0.0], [-1.905, 2.694, 0.0], [-9.525, 2.694, 0.0], [-5.715, 1.347, 1.905], [-1.905, 1.347, 1.905], [-9.525, 1.347, 1.905], [-3.81, 0.0, 1.905], [-11.43, 0.0, 1.905], [-7.62, 0.0, 1.905], [-3.81, 4.041, 3.81], [-11.43, 4.041, 3.81], [-7.62, 4.041, 3.81], [-1.905, 2.694, 3.81], [-9.525, 2.694, 3.81], [-5.715, 2.694, 3.81], [-1.917, 1.346, 5.716], [-9.528, 1.346, 5.706], [-5.716, 1.353, 5.725], [-11.434, 0.006, 5.715], [-7.618, 0.004, 5.713], [-3.823, -0.006, 5.727], [-7.619, 4.041, 7.599], [-0.011, 4.035, 7.605], [-3.829, 4.043, 7.641], [-1.921, 2.706, 7.615], [-9.522, 2.7, 7.613], [-5.732, 2.678, 7.657], [-11.424, 5.394, 9.503], [-3.836, 5.41, 9.539], [-7.63, 5.348, 9.541], [-1.915, 1.324, 9.514], [-9.531, 1.321, 9.486], [-5.728, 1.362, 9.591], [-0.028, 4.02, 11.365], [-1.955, 2.732, 11.309], [-9.505, 2.675, 11.362], [-7.704, 4.077, 11.422], [-5.81, 2.828, 11.429], [-3.779, 4.114, 11.473], [-10.372, 1.658, 13.382], [-2.722, 4.748, 13.556], [-0.048, 4.747, 13.581], [-6.192, 1.748, 13.618], [-2.572, 1.974, 13.78], [-5.383, 4.514, 14.218], [-8.505, 4.421, 14.365], [-4.349, 0.913, 15.172], [-4.022, 3.18, 15.38], [-10.028, 3.017, 15.27], [-6.985, 0.467, 15.274], [-6.896, 3.08, 15.322], [-9.83, 0.59, 15.32], [-1.398, 3.316, 15.363], [-1.426, 0.697, 15.383], [-11.319, 4.601, 16.637], [-2.717, 4.637, 16.703], [-5.579, 4.582, 16.695], [-8.482, 1.833, 16.75], [-8.476, 4.516, 16.727], [-11.356, 1.896, 16.79], [-5.591, 1.893, 16.836], [-2.728, 1.909, 16.846], [-9.899, 3.228, 18.155], [-4.174, 0.545, 18.181], [-4.162, 3.259, 18.204], [-7.04, 0.519, 18.158], [-7.03, 3.224, 18.177], [-9.896, 0.52, 18.165], [-1.308, 3.275, 18.201], [-1.311, 0.558, 18.212], [-8.465, 1.879, 19.587], [-5.608, 1.889, 19.619], [-2.748, 1.91, 19.623], [-11.32, 1.894, 19.613], [-8.46, 4.57, 19.582], [-5.602, 4.582, 19.588], [-2.748, 4.604, 19.615], [-11.314, 4.59, 19.582], [-9.897, 0.543, 21.026], [-7.033, 0.542, 21.023], [-4.17, 0.549, 21.05], [-1.317, 0.548, 21.056], [-9.893, 3.239, 21.025], [-7.03, 3.241, 21.028], [-4.173, 3.246, 21.058], [-1.319, 3.248, 21.052], [-11.325, 4.594, 22.474], [-8.46, 4.592, 22.472], [-5.596, 4.592, 22.473], [-2.747, 4.594, 22.506], [-11.323, 1.9, 22.456], [-8.46, 1.897, 22.426], [-5.6, 1.897, 22.459], [-2.746, 1.9, 22.466]]}}, {"contact_face": "(110)", "contact_strains_percent": [-4.8, -4.8], "area_angstrom2": 41.1, "formula": "Cr55S31Zn25", "electron_barrier_eV": 1.51, "hole_barrier_eV": 1.84, "interface_energy_J_per_m2": 1.6, "rough_electron_barriers_at_the_semiconductors_upper_and_lower_faces_from_the_field_in_its_middle_eV": [1.33, 1.7], "k_mesh": [4, 4, 1], "largest_force_eV_per_angstrom": 0.071, "relaxation_settled": true, "thickest_mixed_layer_angstrom": 0.3, "contact_atoms": 55, "contact_atoms_over_3.6_angstrom_from_the_semiconductors": 36, "structure_from_the_learned_potential": {"lattice_angstrom": [[3.81, 5.388, 0.0], [-3.81, 5.388, 0.0], [2.005, 1.851, 42.271]], "species": ["Cr", "Cr", "Cr", "Cr", "Cr", "Cr", "Cr", "Cr", "Cr", "Cr", "Cr", "Cr", "Cr", "Cr", "Cr", "Cr", "S", "S", "S", "S", "S", "S", "Zn", "Zn", "Zn", "Zn", "S", "S", "S", "S", "Zn", "Zn", "S", "S", "Zn", "Zn", "S", "S", "Zn", "Zn", "S", "S", "Zn", "Zn", "S", "S", "Zn", "Zn", "S", "S", "Zn", "Zn", "S", "S", "Zn", "Zn", "S", "S", "Zn", "Zn", "Zn", "Zn", "S", "S", "S", "Zn", "Zn", "S", "Zn", "S", "S", "Cr", "Cr", "S", "Cr", "Cr", "Cr", "Cr", "Cr", "Cr", "Cr", "Cr", "Cr", "Cr", "Cr", "Cr", "Cr", "Cr", "Cr", "Cr", "Cr", "Cr", "Cr", "Cr", "Cr", "Cr", "Cr", "Cr", "Cr", "Cr", "Cr", "Cr", "Cr", "Cr", "Cr", "Cr", "Cr", "Cr", "Cr", "Cr", "Cr"], "cartesian_positions_angstrom": [[-0.114, 10.512, -16.605], [-0.114, 5.124, -16.605], [-0.095, 7.818, -16.602], [-0.094, 2.43, -16.602], [-2.009, 6.471, -16.553], [1.801, 6.471, -16.553], [-2.009, 3.777, -16.556], [1.801, 3.778, -16.555], [-2.03, 5.129, -14.526], [1.78, 5.129, -14.526], [1.826, 7.824, -14.526], [-1.984, 7.824, -14.526], [-0.101, 3.783, -14.517], [-0.101, 9.171, -14.517], [-0.1, 6.475, -14.513], [-0.1, 1.087, -14.513], [-0.643, 5.124, -12.788], [0.428, 2.438, -12.794], [0.428, 7.826, -12.795], [3.167, 5.124, -12.788], [-1.908, 6.816, -9.647], [1.901, 6.816, -9.647], [-0.006, 5.748, -9.122], [-0.006, 0.36, -9.122], [-1.908, 8.073, -7.703], [1.902, 8.073, -7.703], [-0.003, 4.039, -7.616], [-0.003, 9.427, -7.616], [-1.906, 6.753, -5.736], [1.904, 6.753, -5.736], [-3.81, 5.395, -5.7], [-0.001, 5.395, -5.7], [0.0, 9.429, -3.81], [0.0, 4.041, -3.81], [1.905, 2.694, -3.81], [1.905, 8.082, -3.81], [-1.905, 6.735, -1.905], [1.905, 6.735, -1.905], [0.0, 0.0, -1.905], [0.0, 5.388, -1.905], [0.0, 9.429, 0.0], [0.0, 4.041, 0.0], [-1.905, 8.082, 0.0], [-1.905, 2.694, 0.0], [-1.905, 6.735, 1.905], [1.905, 6.735, 1.905], [-3.81, 5.388, 1.905], [0.0, 5.388, 1.905], [0.0, 9.429, 3.81], [0.0, 4.041, 3.81], [1.905, 2.694, 3.81], [-1.905, 2.694, 3.81], [-1.907, 6.734, 5.721], [1.907, 6.735, 5.721], [-3.81, 5.381, 5.717], [0.001, 5.393, 5.696], [0.001, 4.038, 7.599], [0.0, 9.435, 7.643], [1.9, 8.082, 7.622], [-1.898, 8.081, 7.622], [0.003, 5.44, 9.445], [-0.001, 10.711, 9.61], [1.92, 6.735, 9.544], [-1.918, 6.73, 9.541], [0.004, 4.011, 11.31], [1.804, 8.18, 11.343], [-1.801, 8.17, 11.342], [-0.002, 9.529, 11.581], [0.036, 4.98, 13.299], [1.946, 7.063, 13.563], [-1.949, 7.056, 13.563], [-0.007, 7.002, 15.159], [-0.003, 1.563, 15.161], [-0.005, 9.696, 15.363], [1.854, 5.574, 15.359], [-1.86, 5.57, 15.359], [-1.882, 3.002, 15.41], [1.871, 3.0, 15.408], [-0.007, 4.26, 15.574], [-0.004, 0.228, 17.33], [1.899, 6.981, 17.333], [-1.911, 6.981, 17.333], [-0.005, 8.349, 17.355], [-0.005, 5.663, 17.408], [-0.005, 2.902, 17.441], [1.896, 4.292, 17.497], [-1.906, 4.291, 17.498], [1.908, 2.932, 19.486], [1.906, 5.636, 19.477], [-0.005, 6.984, 19.45], [-0.005, 1.586, 19.454], [-1.918, 2.933, 19.486], [-0.005, 9.673, 19.507], [-0.004, 4.286, 19.513], [-1.916, 5.635, 19.477], [1.902, 4.283, 21.558], [1.899, 6.977, 21.542], [-0.005, 8.321, 21.553], [-0.005, 2.934, 21.556], [-1.911, 4.283, 21.558], [-0.005, 0.245, 21.551], [-0.005, 5.631, 21.554], [-1.91, 6.976, 21.542], [1.901, 5.63, 23.624], [-1.91, 2.934, 23.625], [-0.002, 9.671, 23.617], [-0.002, 4.283, 23.618], [-1.91, 5.63, 23.624], [-0.007, 1.589, 23.611], [-0.006, 6.977, 23.611], [1.901, 2.934, 23.625]]}, "structure_relaxed_in_r2scan": {"lattice_angstrom": [[3.81, 5.388, 0.0], [-3.81, 5.388, 0.0], [2.009, 1.844, 42.306]], "species": ["Cr", "Cr", "Cr", "Cr", "Cr", "Cr", "Cr", "Cr", "Cr", "Cr", "Cr", "Cr", "Cr", "Cr", "Cr", "Cr", "S", "S", "S", "S", "S", "S", "Zn", "Zn", "Zn", "Zn", "S", "S", "S", "S", "Zn", "Zn", "S", "S", "Zn", "Zn", "S", "S", "Zn", "Zn", "S", "S", "Zn", "Zn", "S", "S", "Zn", "Zn", "S", "S", "Zn", "Zn", "S", "S", "Zn", "Zn", "S", "S", "Zn", "Zn", "Zn", "Zn", "S", "S", "S", "Zn", "Zn", "S", "Zn", "S", "S", "Cr", "Cr", "S", "Cr", "Cr", "Cr", "Cr", "Cr", "Cr", "Cr", "Cr", "Cr", "Cr", "Cr", "Cr", "Cr", "Cr", "Cr", "Cr", "Cr", "Cr", "Cr", "Cr", "Cr", "Cr", "Cr", "Cr", "Cr", "Cr", "Cr", "Cr", "Cr", "Cr", "Cr", "Cr", "Cr", "Cr", "Cr", "Cr", "Cr"], "cartesian_positions_angstrom": [[-0.137, 10.516, -16.623], [-0.137, 5.128, -16.623], [-0.081, 7.822, -16.626], [-0.078, 2.434, -16.625], [-2.014, 6.475, -16.565], [1.796, 6.475, -16.568], [-2.014, 3.781, -16.57], [1.796, 3.781, -16.566], [-2.046, 5.128, -14.528], [1.764, 5.128, -14.528], [1.828, 7.822, -14.529], [-1.983, 7.822, -14.529], [-0.108, 3.783, -14.513], [-0.108, 9.17, -14.513], [-0.107, 6.475, -14.505], [-0.108, 1.086, -14.506], [-0.676, 5.124, -12.782], [0.459, 2.439, -12.79], [0.462, 7.827, -12.79], [3.134, 5.123, -12.782], [-1.894, 6.821, -9.636], [1.916, 6.821, -9.636], [0.011, 5.737, -9.127], [0.011, 0.349, -9.127], [-1.901, 8.074, -7.698], [1.909, 8.074, -7.698], [0.005, 4.039, -7.605], [0.005, 9.427, -7.604], [-1.903, 6.754, -5.73], [1.907, 6.754, -5.73], [-3.808, 5.399, -5.696], [0.002, 5.399, -5.696], [0.0, 9.429, -3.81], [0.0, 4.041, -3.81], [1.905, 2.694, -3.81], [1.905, 8.082, -3.81], [-1.905, 6.735, -1.905], [1.905, 6.735, -1.905], [0.0, 0.0, -1.905], [0.0, 5.388, -1.905], [0.0, 9.429, 0.0], [0.0, 4.041, 0.0], [-1.905, 8.082, 0.0], [-1.905, 2.694, 0.0], [-1.905, 6.735, 1.905], [1.905, 6.735, 1.905], [-3.81, 5.388, 1.905], [0.0, 5.388, 1.905], [0.0, 9.429, 3.81], [0.0, 4.041, 3.81], [1.905, 2.694, 3.81], [-1.905, 2.694, 3.81], [-1.906, 6.736, 5.717], [1.907, 6.737, 5.717], [-3.81, 5.38, 5.723], [0.0, 5.394, 5.699], [0.001, 4.043, 7.598], [-0.0, 9.438, 7.642], [1.901, 8.085, 7.616], [-1.9, 8.084, 7.616], [0.003, 5.44, 9.447], [-0.0, 10.718, 9.613], [1.919, 6.736, 9.528], [-1.917, 6.732, 9.526], [0.003, 4.02, 11.308], [1.802, 8.186, 11.323], [-1.8, 8.179, 11.322], [-0.001, 9.536, 11.574], [0.032, 5.039, 13.291], [1.93, 7.064, 13.52], [-1.936, 7.059, 13.522], [-0.006, 6.989, 15.122], [-0.004, 1.587, 15.108], [-0.006, 9.69, 15.37], [1.855, 5.599, 15.363], [-1.863, 5.596, 15.363], [-1.876, 2.97, 15.42], [1.864, 2.971, 15.416], [-0.006, 4.25, 15.563], [-0.005, 0.249, 17.346], [1.898, 6.97, 17.351], [-1.912, 6.972, 17.35], [-0.005, 8.312, 17.367], [-0.006, 5.654, 17.413], [-0.006, 2.896, 17.44], [1.918, 4.282, 17.49], [-1.923, 4.281, 17.492], [1.903, 2.93, 19.488], [1.901, 5.625, 19.481], [-0.007, 6.975, 19.461], [-0.006, 1.58, 19.462], [-1.916, 2.928, 19.491], [-0.004, 9.666, 19.522], [-0.004, 4.278, 19.498], [-1.913, 5.627, 19.484], [1.899, 4.278, 21.56], [1.898, 6.972, 21.547], [-0.005, 8.316, 21.568], [-0.006, 2.93, 21.565], [-1.904, 4.278, 21.56], [-0.005, 0.24, 21.565], [-0.006, 5.627, 21.566], [-1.912, 6.972, 21.548], [1.901, 5.625, 23.653], [-1.911, 2.931, 23.653], [-0.001, 9.666, 23.625], [-0.001, 4.278, 23.628], [-1.912, 5.625, 23.654], [-0.008, 1.585, 23.628], [-0.008, 6.97, 23.628], [1.901, 2.931, 23.654]]}}], "notes_on_the_results": {"notes": ["in cells 1, 2, 3 and 4 the two interfaces together are rich in the semiconductor's anions, as the search could choose among a face's endings and add atoms; a real contact with fewer to draw on could have another barrier", "the search could add or remove atoms at the chemical potentials given, as if from a reservoir, and the interface energy includes what that gained; had the two crystals been their only source, with pure elements left over, the same cells would give 2.49 J/m², or less if those elements reacted in turn", "the calculated gap is 0.2 to 0.4 eV narrower than the measured one"]}, "run_times": ["structure search with the learned potential PET-MAD, 5 runs (111 to 212 atoms): 575 to 1,452 s each on 16 vCPUs (AMD EPYC).", "r²SCAN relaxation in our DFT code, 4 runs (111 to 212 atoms): 105 to 763 s each on 16 vCPUs (AMD EPYC, Intel Xeon).", "r²SCAN single point in our DFT code (190 atoms): 968 s on 16 vCPUs (AMD EPYC).", "r²SCAN single point in our DFT code (212 atoms): 230 s on 60 vCPUs (AMD EPYC).", "r²SCAN single point in our DFT code, 2 runs (111 to 156 atoms): 130 to 217 s each on 16 vCPUs (AMD EPYC)."]}